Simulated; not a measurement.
{"formula": "Cu3TaTe4", "space_group": "P-43m", "property": "point defect", "of": {"defect": "N on Te's site"}, "method": {"name": "HSE06 supercell at one k-point, with the atoms held where r²SCAN+rVV10 left them after a search in PBEsol, and corrected for its size", "program": "VASP 6.6.1, with our DFT code for the band gap and the permittivities, and pydefect 0.10.1 for the correction", "known_error": "Only two deep acceptors' levels were checked, which were 0.06 and 0.13 eV deeper than measured."}, "notes": ["Charges from +1 to −1 were calculated, in a supercell of 48 atoms whose images lie 10.2 Å apart. There, at one mean-value k-point, away from Γ, VASP relaxed eight defect structures with PBEsol, and then, with r²SCAN+rVV10, the best at each charge that the defect held. A relaxation stops, often at its first step in the second functional, once it is predicted to gain under 4 meV more in the first or 8 meV in the second, and that gain is counted. One that runs out of steps may have up to 50 meV left. The size correction (after Kumagai and Oba) uses a static permittivity of 9.2.", "Only the nearest neighbours are listed, so longer bonds may be left out.", "The remaining notes are on the crystal's structure and ground state.", "r²SCAN+rVV10 puts Cu's and Ag's filled d levels too high, so such a compound's gap is typically 0.6 to 1.1 eV too narrow, and can close."], "caution": "Some of these results are doubtful; see the notes after them.", "structure": {"cell": {"a": 5.903}, "sites": [["Cu", "3c", 0, 0.5, 0.5], ["Ta", "1b", 0.5, 0.5, 0.5], ["Te", "4e", 0.2409, 0.2409, 0.2409]], "relaxed_in": "r²SCAN+rVV10", "starting_structure": "a calculated one from the Materials Project"}, "values": {"host_band_gap_eV": 1.72, "stable_charges": [0, -1], "transition_levels": [{"charges": "0/-1", "above_valence_band_eV": null, "below_conduction_band_eV": null}]}, "ground_state": {"method": "r²SCAN+rVV10", "program": "our DFT code", "energy_above_hull_meV_per_atom": 0, "magnetic_order": "none"}, "notes_on_the_results": {"notes": ["VASP then ran HSE06 on two of the defect's structures and on the perfect cell, with the atoms held. Those are the states that were stable in r²SCAN or might become so, and the hybrid hasn't tested any other charge. The valence-band top is the perfect cell's highest level, moved by r²SCAN's step from its k-point to the true top, and the gap of 1.7 eV is HSE06's by our DFT code. These values leave out spin–orbit coupling, which narrows the ground state's gap by 0.09 eV.", "A carrier is widely spread in the hybrid. In so small a cell its exchange with itself and the size correction then make its level too deep, so that isn't settled. In our tests such acceptors came out 0.15 to 0.35 eV deeper than measured.", "As the Fermi level rises through the gap, the defect's charge goes from 0 to −1. (0/−1) isn't settled, and came out 0.30 eV above the valence-band top and 1.42 eV below the conduction-band bottom. No positive state was found to be stable in the gap.", "Counting from the valence-band top, the study from r²SCAN+rVV10's energies, in the same gap, has (0/−1) at 0.19 eV.", "At a charge of −1, it has 1 Ta at 1.87 Å and 3 Cu at 2.05 Å, where Te had 3 Cu at 2.59 Å and 1 Ta at 2.65 Å, and lies 0.8 Å off the site. At a charge of 0, with one unpaired electron and 36% of the atoms' spin on two Te, two Cu and one N, it has 1 Ta at 1.87 Å and 3 Cu at 2.04 Å, where Te had 3 Cu at 2.59 Å and 1 Ta at 2.65 Å, and lies 0.8 Å off the site.", "At a charge of −1, HSE06 leaves a force of 0.9 eV/Å, net of any in the perfect cell, on an atom, so that state might gain up to some tenths of an eV by relaxing. At a charge of 0 a carrier has a wide orbital, which in so small a cell gains up to 0.11 eV too much by exchange with itself, so it may be bound that much less."]}, "run_times": {"this_property": ["Our DFT code, r²SCAN single point, 2 runs (8 atoms): 6 s (54 k-points) and 14 s (256 k-points) on 4 vCPUs.", "Our DFT code, r²SCAN single point with band energies, 3 runs (8 atoms): from 7 s (5×5×5 k-mesh, bands at 4 k-points) to 19 s (54 k-points, bands at 29 k-points) on 4 vCPUs, summing to 38 s.", "Our DFT code, HSE06 single point with band energies (8 atoms, 5×5×5 k-mesh, bands at 6 k-points): 1.9 min on 16 vCPUs (Intel Xeon).", "Our DFT code, r²SCAN DFPT Γ-point phonons, permittivity and Born charges with their ground state (8 atoms, 5×5×5 k-mesh, further k-points of its own for the field's response): 22 s on 16 vCPUs (AMD EPYC).", "pydefect, finite-size charge corrections, 8 runs: 2 to 3 s each on 4 vCPUs, summing to 17 s.", "Its runs, timed or not, include those on the perfect crystal, and the semilocal search for the defect's structures."]}}